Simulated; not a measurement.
{"material": "amorphous SiO₂/largely crystalline HfO₂ with an oxide layer of Mg, at 3.6×10¹⁴ cations/cm²", "family": "thinner and thicker dipole layers between amorphous silica and largely crystalline hafnia", "design": {"dopant": "Mg", "codopant": null, "share": 50, "cations": 4}, "added_cations_1e14_per_cm2": {"Mg": 3.63}, "method": "Learned potentials made this structure. NEP89 quenched the two films, and PET-MAD relaxed them, and then, with every mass set to 25 u, melted the middle of the stack at 5000 K, held it at 3200 K for 4.5 ps, cooled it to 1400 K in 9 ps and then to 100 K, and relaxed it. r²SCAN at 500 eV (PAW, Γ point, dipole correction) then relaxed it for up to 12 steps, towards 0.12 eV/Å. Atoms tagged 0 stayed where the potentials put them, and those tagged 2 moved as one body. The undoped stacks' and crystalline oxides' values were calculated beforehand in the DFT code, with the same PAW files. A threshold shift is the vacuum step of a blank, which is the same stack with a layer of HfO₂, less this stack's. The blank's layer has as many cations as this one. What HSE06 adds to the blank is taken from a blank with eight. No cell was tested for whether bonds still join the silica to the hafnia.", "check_against_measurements": "At this dose the method failed its check. With La, Al and Y, mean shifts from the blank were 0.165 V off, where predicting no shift gives 0.166, though the three came out in the measured order. From the stack with no layer, which wasn't the check's zero, they were 0.05 V off. The measured values were interpolated or scaled from other doses, and the other elements and quantities are unchecked at this one. Measured with Mg alone, in other stacks: −0.2 V (Ritzenthaler et al., ICICDT 2015) and −0.5 V (Sato et al., VLSI Symposium 2008), both at unknown doses.", "limits": "There is no silicon channel, gate metal or fixed charge, and the layer was put at the interface by hand. The potentials have no explicit long-range electrostatics. PET-MAD's energies favour large dipoles more than r²SCAN's do, so it probably exaggerates differences between layers. The slab's free faces can set its gap. The melt's height is fixed by an assumed volume for each oxide, which the added thickness mostly repeats.", "note": "This is one small glass. Its step scatters from glass to glass by 0.6 to 1.2 V, depending on the layer, so only the mean of many is a prediction. A state's shares are as the DFT code divides it among the atoms, and another division would give other shares.", "zero_of_the_shifts": "The blank only adds HfO₂ to HfO₂, which should shift nothing, yet its vacuum step lies 0.21 ± 0.05 V from that of the stack with no layer, for an unknown cause. So the zero of these shifts is unsure by about that much, and those from the blank were mostly more negative than the measured ones.", "threshold_shift_of_all_cells_V": {"mean": -0.235, "standard_error": 0.078, "cells": 127, "mean_from_the_stack_with_no_layer": -0.021}, "r2SCAN": {"vacuum_step_hafnia_less_silica_eV": -1.816, "slab_gap_eV": 3.212, "highest_filled_state_shares": {"O": 0.95, "Si": 0.03, "Hf": 0.0, "Mg": 0.02}, "lowest_empty_state_shares": {"O": 0.48, "Si": 0.0, "Hf": 0.51, "Mg": 0.01}, "threshold_shift_V": 0.435, "largest_force_left_eV_per_angstrom": 0.089, "dopants": {"Mg": {"effective_coordination_number": 4.19, "oxygen_bond_angstrom": 2.028, "share_of_its_oxygens_on_Si": 0.59, "share_of_its_oxygens_on_Hf": 0.71}}, "Si_O_Si_bridges": 39, "oxygens_on_one_Si": 18, "O_O_bonds": 0}, "structure_from_the_learned_potentials": {"cell_angstrom": [10.5, 10.5, 27.0], "elements": "O O Si O O O O O O O Si O O O Si Si O O Si Si O O Si Si O O Si O Si Si O Si Si Si Si Si O Si Si O Si O Si O O O O O Si O O O O O O Si O O O O O O O Si O O Si O O O O O Hf O O Hf O O O O O Hf Hf Hf O Hf O O O O Hf O O O Hf O O Hf Hf O O O O O O O Hf O O O Hf Hf Hf O O O O O O O O Hf O O O Hf Hf Hf O Hf O Hf O O Hf O O O O Hf Hf Hf O O O Mg Mg Mg O O O Mg", "tags": "01011101001011010000100101111100011100000000010100001111011111011111100021121221221111222221221111221121121221112112212122112112122221121122122111111111", "positions_angstrom": [[8.918, 8.432, 8.207], [2.877, 2.781, 13.971], [9.775, 1.052, 6.974], [7.943, 10.159, 9.921], [9.47, 8.038, 10.776], [5.677, 0.529, 10.859], [4.837, 8.443, 7.805], [7.784, 2.608, 14.044], [6.283, 1.078, 8.421], [0.777, 1.049, 6.386], [5.612, 7.347, 11.036], [5.702, 6.305, 5.377], [0.748, 10.411, 10.6], [4.856, 6.638, 9.802], [7.134, 6.383, 6.249], [9.382, 2.422, 14.321], [3.78, 4.45, 5.122], [2.109, 9.531, 5.262], [1.842, 8.138, 6.103], [5.511, 2.351, 7.776], [10.34, 8.819, 14.385], [2.535, 3.349, 7.076], [4.111, 5.93, 5.773], [8.829, 3.33, 10.238], [6.579, 3.515, 7.553], [1.924, 10.217, 14.396], [0.497, 1.252, 9.812], [1.998, 6.951, 10.49], [0.333, 10.319, 14.665], [8.392, 8.623, 9.742], [4.159, 5.885, 7.397], [8.142, 3.76, 7.275], [2.794, 3.078, 8.645], [1.704, 4.635, 17.069], [2.134, 5.4, 10.83], [9.923, 4.852, 12.506], [8.94, 2.442, 6.674], [2.239, 0.499, 5.96], [9.228, 8.556, 6.617], [8.087, 7.658, 5.847], [5.133, 6.892, 8.24], [8.111, 5.044, 6.25], [3.501, 2.99, 5.811], [4.367, 2.756, 8.844], [4.866, 2.257, 6.301], [10.205, 2.521, 10.539], [2.849, 6.98, 5.454], [8.728, 4.509, 11.397], [3.508, 9.333, 8.135], [3.264, 0.193, 7.241], [6.653, 6.576, 7.792], [2.259, 8.384, 7.672], [7.075, 7.752, 10.342], [2.025, 8.305, 17.11], [2.914, 4.77, 15.979], [4.363, 10.122, 11.081], [0.204, 7.961, 6.16], [2.363, 4.399, 9.531], [7.592, 2.276, 10.388], [5.951, 6.485, 12.341], [4.858, 8.654, 11.636], [9.655, 2.623, 15.92], [8.663, 4.085, 8.786], [6.914, 0.892, 9.907], [3.563, 9.778, 9.69], [7.464, 8.094, 13.525], [6.366, 2.85, 14.807], [1.879, 1.863, 9.185], [0.764, 5.009, 11.674], [9.102, 10.183, 6.365], [2.8, 1.732, 5.029], [9.939, 0.973, 8.594], [10.381, 8.013, 21.544], [5.528, 6.353, 15.843], [5.033, 5.974, 18.277], [6.88, 2.765, 21.547], [1.526, 0.479, 18.384], [1.633, 4.059, 21.919], [3.38, 1.29, 20.157], [5.361, 4.048, 14.315], [10.379, 9.265, 19.961], [3.381, 2.764, 21.545], [3.554, 0.991, 14.116], [8.811, 4.497, 16.807], [10.01, 0.99, 13.896], [6.629, 2.232, 18.067], [8.631, 1.62, 21.971], [3.38, 6.541, 20.159], [6.882, 6.54, 20.159], [8.629, 9.308, 21.919], [8.631, 5.428, 20.446], [8.007, 5.984, 15.762], [10.382, 6.542, 20.155], [1.63, 1.618, 21.969], [0.092, 9.156, 17.754], [3.617, 0.686, 16.291], [3.558, 6.822, 14.146], [10.26, 1.701, 17.714], [3.381, 8.014, 21.546], [5.13, 1.618, 21.97], [9.346, 8.012, 16.912], [2.077, 5.699, 18.272], [10.38, 1.291, 20.158], [0.212, 5.008, 16.589], [7.032, 0.853, 16.786], [5.131, 6.868, 21.971], [3.526, 4.703, 13.835], [6.88, 9.264, 19.962], [10.38, 4.015, 19.964], [4.571, 9.266, 14.769], [6.736, 6.993, 17.32], [8.802, 7.629, 14.882], [6.882, 8.013, 21.546], [1.636, 3.019, 17.576], [9.175, 0.125, 18.328], [5.126, 4.059, 21.92], [8.627, 4.06, 21.921], [3.273, 4.985, 11.941], [6.881, 1.291, 20.159], [5.055, 8.47, 17.653], [8.633, 6.868, 21.971], [5.13, 0.178, 20.446], [8.175, 5.662, 18.274], [4.757, 3.048, 17.749], [3.38, 4.014, 19.961], [3.287, 1.688, 17.927], [5.53, 10.12, 16.456], [1.629, 0.178, 20.444], [5.086, 0.598, 18.39], [5.13, 5.428, 20.447], [5.13, 9.308, 21.919], [8.629, 0.179, 20.446], [6.88, 4.013, 19.963], [9.407, 6.197, 13.284], [5.535, 7.55, 14.214], [1.629, 9.309, 21.917], [0.139, 0.129, 16.277], [8.634, 2.839, 18.2], [3.381, 9.263, 19.962], [10.381, 2.764, 21.547], [3.457, 7.452, 18.241], [1.63, 5.428, 20.447], [1.629, 6.868, 21.971], [6.936, 8.523, 15.945], [10.107, 3.641, 13.567], [0.882, 8.495, 10.602], [4.834, 4.681, 16.668], [8.149, 7.011, 11.979], [3.55, 0.335, 12.242], [6.828, 3.496, 16.31], [5.508, 1.467, 14.704], [2.689, 8.433, 15.014]]}, "structure_after_r2SCAN": {"cell_angstrom": [10.5, 10.5, 27.0], "elements": "O O Si O O O O O O O Si O O O Si Si O O Si Si O O Si Si O O Si O Si Si O Si Si Si Si Si O Si Si O Si O Si O O O O O Si O O O O O O Si O O O O O O O Si O O Si O O O O O Hf O O Hf O O O O O Hf Hf Hf O Hf O O O O Hf O O O Hf O O Hf Hf O O O O O O O Hf O O O Hf Hf Hf O O O O O O O O Hf O O O Hf Hf Hf O Hf O Hf O O Hf O O O O Hf Hf Hf O O O Mg Mg Mg O O O Mg", "tags": "01011101001011010000100101111100011100000000010100001111011111011111100021121221221111222221221111221121121221112112212122112112122221121122122111111111", "positions_angstrom": [[8.918, 8.432, 8.207], [3.065, 2.702, 13.873], [9.775, 1.052, 6.974], [7.978, 10.144, 9.935], [9.536, 7.989, 10.733], [5.722, 0.491, 10.849], [4.837, 8.443, 7.805], [7.999, 2.387, 13.836], [6.283, 1.078, 8.421], [0.777, 1.049, 6.386], [5.704, 7.278, 10.991], [5.702, 6.305, 5.377], [0.775, 10.387, 10.574], [4.878, 6.603, 9.793], [7.134, 6.383, 6.249], [9.593, 2.251, 14.144], [3.78, 4.45, 5.122], [2.109, 9.531, 5.262], [1.842, 8.138, 6.103], [5.511, 2.351, 7.776], [10.533, 8.684, 14.174], [2.535, 3.349, 7.076], [4.111, 5.93, 5.773], [8.846, 3.308, 10.214], [6.579, 3.515, 7.553], [2.134, 10.08, 14.289], [0.508, 1.236, 9.805], [2.085, 6.958, 10.52], [0.539, 10.169, 14.483], [8.439, 8.612, 9.743], [4.159, 5.885, 7.397], [8.142, 3.76, 7.275], [2.794, 3.078, 8.645], [1.955, 4.455, 16.863], [2.247, 5.397, 10.771], [10.084, 4.761, 12.429], [8.94, 2.442, 6.674], [2.239, 0.499, 5.96], [9.228, 8.556, 6.617], [8.087, 7.658, 5.847], [5.133, 6.892, 8.24], [8.111, 5.044, 6.25], [3.501, 2.99, 5.811], [4.367, 2.756, 8.844], [4.866, 2.257, 6.301], [10.208, 2.495, 10.546], [2.849, 6.98, 5.454], [8.819, 4.517, 11.361], [3.508, 9.333, 8.135], [3.264, 0.193, 7.241], [6.653, 6.576, 7.792], [2.259, 8.384, 7.672], [7.143, 7.693, 10.287], [2.277, 8.113, 16.936], [3.188, 4.64, 15.816], [4.441, 10.042, 11.054], [0.204, 7.961, 6.16], [2.392, 4.438, 9.451], [7.604, 2.27, 10.386], [6.064, 6.349, 12.244], [4.982, 8.588, 11.616], [9.876, 2.432, 15.737], [8.663, 4.085, 8.786], [6.945, 0.875, 9.892], [3.59, 9.73, 9.696], [7.643, 7.938, 13.367], [6.596, 2.69, 14.602], [1.881, 1.873, 9.198], [0.91, 4.921, 11.602], [9.102, 10.183, 6.365], [2.8, 1.732, 5.029], [9.939, 0.973, 8.594], [10.646, 7.804, 21.339], [5.769, 6.194, 15.687], [5.306, 5.765, 18.099], [7.145, 2.556, 21.341], [1.778, 0.298, 18.188], [1.898, 3.849, 21.713], [3.646, 1.08, 19.952], [5.616, 3.902, 14.102], [10.644, 9.055, 19.755], [3.646, 2.554, 21.339], [3.724, 0.915, 14.036], [9.066, 4.336, 16.592], [10.248, 0.844, 13.691], [6.906, 2.042, 17.856], [8.896, 1.41, 21.766], [3.646, 6.331, 19.954], [7.147, 6.33, 19.953], [8.894, 9.099, 21.713], [8.896, 5.218, 20.24], [8.243, 5.833, 15.596], [10.646, 6.333, 19.95], [1.894, 1.408, 21.764], [0.345, 8.974, 17.563], [3.846, 0.531, 16.15], [3.77, 6.688, 14.026], [10.496, 1.52, 17.521], [3.646, 7.805, 21.34], [5.395, 1.408, 21.765], [9.581, 7.841, 16.746], [2.31, 5.492, 18.094], [10.645, 1.082, 19.953], [0.472, 4.828, 16.36], [7.291, 0.674, 16.57], [5.396, 6.658, 21.765], [3.772, 4.595, 13.677], [7.145, 9.054, 19.757], [10.645, 3.806, 19.759], [4.784, 9.126, 14.648], [6.996, 6.817, 17.156], [8.998, 7.506, 14.714], [7.147, 7.803, 21.34], [1.895, 2.844, 17.364], [9.417, -0.057, 18.148], [5.391, 3.849, 21.714], [8.892, 3.85, 21.715], [3.423, 4.921, 11.81], [7.146, 1.081, 19.953], [5.303, 8.28, 17.498], [8.898, 6.658, 21.766], [5.396, -0.032, 20.24], [8.456, 5.466, 18.087], [5.028, 2.862, 17.554], [3.645, 3.805, 19.755], [3.54, 1.533, 17.773], [5.772, 9.946, 16.3], [1.894, -0.031, 20.238], [5.35, 0.413, 18.2], [5.395, 5.219, 20.241], [5.395, 9.099, 21.714], [8.894, -0.03, 20.24], [7.145, 3.804, 19.757], [9.612, 6.107, 13.202], [5.74, 7.426, 14.083], [1.894, 9.099, 21.711], [0.328, -0.049, 16.095], [8.887, 2.669, 18.005], [3.646, 9.053, 19.756], [10.646, 2.554, 21.341], [3.717, 7.235, 18.035], [1.895, 5.219, 20.241], [1.894, 6.658, 21.765], [7.173, 8.365, 15.791], [10.269, 3.529, 13.452], [0.932, 8.476, 10.607], [5.117, 4.493, 16.472], [8.281, 6.798, 11.835], [3.606, 0.245, 12.192], [7.077, 3.326, 16.099], [5.703, 1.332, 14.542], [2.9, 8.294, 14.85]]}, "run_times": ["melt and quench of 2 cells with the learned potential PET-MAD, 64 runs (152 atoms): 2,771 to 5,399 s each on 4 vCPUs (AMD EPYC, Intel Xeon).", "r²SCAN relaxation, 128 runs (152 atoms): 72 to 537 s each on 16 vCPUs (AMD EPYC, Intel Xeon).", "HSE06 single point, 4 runs (152 atoms): 340 to 747 s each on 16 vCPUs (AMD EPYC, Intel Xeon)."]}